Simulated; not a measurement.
{"material": "amorphous SiO₂/largely crystalline HfO₂ with an oxide layer of 75% Ga and 25% Al", "family": "dipole layers between amorphous silica and largely crystalline hafnia", "design": {"dopant": "Al", "codopant": "Ga", "share": 75}, "added_cations_1e14_per_cm2": {"Al": 1.81, "Ga": 5.44}, "method": "Learned potentials made this structure. NEP89 quenched the two films, and PET-MAD relaxed them, and then, with every mass set to 25 u, melted the middle of the stack at 5000 K, held it at 3200 K for 4.5 ps, cooled it to 1400 K in 9 ps and then to 100 K, and relaxed it. r²SCAN at 500 eV (PAW, Γ point, dipole correction) then relaxed it for up to 12 steps, towards 0.12 eV/Å. Atoms tagged 0 stayed where the potentials put them, and those tagged 2 moved as one body. The undoped stacks' and crystalline oxides' values were calculated beforehand in the DFT code, with the same PAW files. A threshold shift is the vacuum step of a blank, which is the same stack with a layer of HfO₂, less this stack's.", "check_against_measurements": "This method missed its check: for six elements, differences between mean shifts were 0.32 V off, where 0.25 was allowed and predicting no change gives 0.44. That supports a large change's direction, and not its size. The other quantities are unchecked. Measured with Al alone, in other stacks: +40 mV for each 10¹⁴/cm² (Suarez-Segovia et al., IEEE Electron Device Letters), and +0.12 V for 0.56 nm of its oxide (Zheng et al., IEEE Transactions on Electron Devices, 2022). No measured shift was compared for Ga.", "limits": "There is no silicon channel, gate metal or fixed charge, and the layer was put at the interface by hand. The potentials have no explicit long-range electrostatics. PET-MAD's energies favour large dipoles more than r²SCAN's do, so it probably exaggerates differences between layers. The slab's free faces can set its gap. The melt's height is fixed by an assumed volume for each oxide, which the added thickness mostly repeats.", "note": "This is one small glass. Its step scatters from glass to glass by 0.6 to 1.2 V, depending on the layer, so only the mean of many is a prediction. A state's shares are as the DFT code divides it among the atoms, and another division would give other shares.", "zero_of_the_shifts": "The blank only adds HfO₂ to HfO₂, which should shift nothing, yet its vacuum step lies 0.26 ± 0.05 V from that of the stack with no layer, for an unknown cause. So the zero of these shifts is unsure by about that much, and those from the blank were mostly more negative than the measured ones.", "threshold_shift_of_all_cells_V": {"mean": 0.098, "standard_error": 0.073, "cells": 128, "mean_from_the_stack_with_no_layer": 0.363}, "r2SCAN": {"vacuum_step_hafnia_less_silica_eV": -1.562, "slab_gap_eV": 4.12, "highest_filled_state_shares": {"O": 0.95, "Si": 0.0, "Hf": 0.04, "Ga": 0.01, "Al": 0.0}, "lowest_empty_state_shares": {"O": 0.56, "Si": 0.02, "Hf": 0.09, "Ga": 0.28, "Al": 0.04}, "threshold_shift_V": -0.098, "largest_force_left_eV_per_angstrom": 0.464, "dopants": {"Al": {"effective_coordination_number": 3.74, "oxygen_bond_angstrom": 1.769, "share_of_its_oxygens_on_Si": 0.38, "share_of_its_oxygens_on_Hf": 0.25}, "Ga": {"effective_coordination_number": 4.23, "oxygen_bond_angstrom": 1.9, "share_of_its_oxygens_on_Si": 0.33, "share_of_its_oxygens_on_Hf": 0.52}}, "Si_O_Si_bridges": 44, "oxygens_on_one_Si": 8, "O_O_bonds": 0}, "structure_from_the_learned_potentials": {"cell_angstrom": [10.5, 10.5, 29.0], "elements": "O O O O O O Si O O O O Si O Si O O O O O O Si Si O O O Si O O Si Si O O Si O O O Si Si O O O Si O Si O Si O O O O O Si Si Si O O Si Si O Si O Si O Si O O O Si O O O Si O Hf Hf O O Hf O Hf Hf O O Hf O O Hf O O O O O Hf Hf Hf O O O O O O Hf O Hf O O O Hf O Hf O Hf Hf Hf O O Hf O O O O O O Hf O O O O O O O O Hf O O O Hf Hf O O Hf Hf O O O Ga Ga O Ga O Ga O O O O Al O Al O Ga Ga O O O", "tags": "01110010100100101010101110010100001011001011010001100111001001001101110112221122112222222111111122212222122211122111112121111222112112212122211111111111111111111111", "positions_angstrom": [[5.513, 0.102, 5.768], [9.655, 0.553, 9.995], [10.272, 6.288, 12.554], [6.159, 7.076, 10.588], [1.048, 9.253, 6.531], [4.401, 6.578, 8.656], [4.292, 3.801, 9.892], [0.268, 1.223, 5.726], [5.537, 1.0, 12.734], [9.171, 1.807, 7.713], [7.974, 6.078, 5.598], [5.149, 2.573, 12.625], [6.774, 4.021, 6.577], [9.333, 6.546, 8.34], [8.069, 0.311, 12.111], [2.059, 8.61, 8.845], [9.56, 8.743, 11.39], [5.366, 3.629, 8.658], [9.363, 6.582, 9.976], [2.837, 3.448, 9.218], [5.093, 7.702, 9.571], [8.251, 4.642, 6.377], [3.999, 5.164, 10.774], [7.912, 6.949, 12.335], [6.519, 3.392, 12.893], [6.03, 10.327, 8.782], [4.247, 4.987, 6.614], [6.272, 0.157, 10.315], [10.263, 1.562, 8.865], [2.443, 8.37, 10.38], [8.074, 7.434, 7.785], [4.642, 2.486, 6.359], [9.298, 1.867, 6.093], [9.106, 3.44, 5.655], [0.121, 0.468, 12.445], [2.879, 0.58, 6.267], [6.511, 0.032, 11.906], [2.613, 5.548, 11.588], [4.71, 0.629, 8.241], [7.489, 8.835, 5.672], [2.677, 0.406, 13.17], [4.408, 0.924, 6.651], [2.029, 6.923, 10.955], [1.678, 0.447, 11.962], [7.22, 0.104, 7.728], [7.624, 3.139, 14.075], [5.75, 8.758, 8.545], [9.016, 5.047, 7.766], [2.831, 7.26, 6.711], [1.957, 1.72, 11.016], [1.764, 9.564, 11.155], [1.318, 0.357, 6.647], [1.547, 7.996, 7.437], [1.629, 3.107, 10.26], [4.055, 3.052, 13.815], [1.565, 4.32, 11.315], [7.268, 7.373, 6.352], [4.265, 6.544, 7.034], [6.208, 9.036, 12.477], [5.257, 3.793, 7.046], [1.049, 0.831, 8.184], [6.395, 7.415, 12.15], [5.643, 7.14, 6.392], [7.098, 10.354, 6.116], [4.678, 2.774, 11.094], [4.048, 8.495, 10.515], [0.276, 7.023, 7.72], [9.473, 10.366, 11.464], [5.389, 6.884, 13.287], [0.218, 2.968, 9.504], [8.124, 0.929, 5.454], [9.337, 7.125, 11.535], [2.337, 10.036, 19.825], [0.526, 1.945, 23.115], [0.527, 7.2, 23.113], [5.78, 3.098, 23.536], [0.581, 10.023, 17.878], [5.903, 3.718, 18.22], [9.281, 8.349, 23.538], [9.278, 9.785, 22.009], [0.439, 0.663, 19.482], [9.177, 10.179, 19.923], [2.272, 8.347, 23.539], [7.526, 7.201, 23.118], [7.526, 0.695, 21.528], [4.026, 0.695, 21.526], [2.277, 4.534, 22.016], [5.777, 8.349, 23.546], [9.277, 5.907, 23.486], [2.863, 4.0, 15.885], [6.136, 7.82, 15.821], [9.466, 7.252, 19.474], [5.876, 8.71, 17.913], [2.451, 8.964, 17.904], [7.452, 0.849, 19.39], [7.744, 4.982, 17.836], [7.53, 3.422, 21.722], [4.027, 5.947, 21.531], [0.53, 5.938, 21.534], [5.807, 7.408, 19.585], [0.528, 3.412, 21.724], [4.026, 7.198, 23.118], [5.774, 0.657, 23.483], [2.276, 9.782, 22.008], [9.008, 10.464, 15.504], [0.527, 8.662, 21.715], [2.28, 5.905, 23.488], [5.778, 4.538, 22.012], [9.567, 2.512, 16.399], [4.048, 0.967, 19.329], [4.075, 7.689, 17.771], [5.776, 9.786, 22.014], [9.281, 4.536, 22.015], [7.682, 6.359, 19.452], [6.808, 2.219, 15.198], [9.266, 4.74, 19.89], [2.506, 3.758, 17.968], [5.812, 10.051, 19.799], [2.275, 3.094, 23.544], [5.693, 2.121, 19.608], [4.027, 3.42, 21.727], [8.06, 4.652, 14.55], [7.088, 10.425, 17.59], [4.012, 6.391, 19.422], [2.034, 7.323, 19.112], [9.276, 0.655, 23.482], [4.028, 8.669, 21.729], [0.526, 0.688, 21.53], [5.935, 4.864, 19.874], [7.502, 2.402, 17.912], [7.526, 5.948, 21.534], [0.601, 4.611, 17.882], [7.379, 6.182, 16.072], [9.277, 3.097, 23.541], [5.775, 5.907, 23.486], [2.21, 2.02, 18.979], [7.527, 1.951, 23.111], [0.478, 6.039, 19.475], [7.526, 8.669, 21.727], [2.276, 0.652, 23.48], [4.026, 1.947, 23.112], [9.283, 3.584, 18.059], [2.302, 4.81, 19.87], [0.628, 4.066, 14.314], [9.232, 6.572, 15.52], [4.675, 3.327, 15.64], [9.771, 5.488, 14.133], [8.988, 2.424, 13.632], [5.106, 8.303, 14.417], [1.222, 1.075, 15.267], [7.885, 1.153, 16.311], [2.797, 5.563, 13.181], [4.109, 4.934, 18.124], [7.463, 7.452, 17.741], [4.04, 10.2, 17.811], [2.402, 4.252, 14.219], [1.732, 9.134, 15.872], [2.582, 10.326, 14.788], [9.584, 2.095, 19.303], [10.42, 2.345, 14.759], [0.149, 10.179, 16.082], [5.873, 4.589, 16.215], [4.175, 9.665, 14.97], [4.361, 2.516, 17.388]]}, "structure_after_r2SCAN": {"cell_angstrom": [10.5, 10.5, 29.0], "elements": "O O O O O O Si O O O O Si O Si O O O O O O Si Si O O O Si O O Si Si O O Si O O O Si Si O O O Si O Si O Si O O O O O Si Si Si O O Si Si O Si O Si O Si O O O Si O O O Si O Hf Hf O O Hf O Hf Hf O O Hf O O Hf O O O O O Hf Hf Hf O O O O O O Hf O Hf O O O Hf O Hf O Hf Hf Hf O O Hf O O O O O O Hf O O O O O O O O Hf O O O Hf Hf O O Hf Hf O O O Ga Ga O Ga O Ga O O O O Al O Al O Ga Ga O O O", "tags": "01110010100100101010101110010100001011001011010001100111001001001101110112221122112222222111111122212222122211122111112121111222112112212122211111111111111111111111", "positions_angstrom": [[5.513, 0.102, 5.768], [9.704, 0.613, 10.052], [10.42, 6.407, 12.52], [6.158, 7.076, 10.603], [1.048, 9.253, 6.531], [4.401, 6.578, 8.656], [4.291, 3.818, 9.876], [0.268, 1.223, 5.726], [5.779, 1.153, 12.718], [9.171, 1.807, 7.713], [7.974, 6.078, 5.598], [5.373, 2.715, 12.562], [6.774, 4.021, 6.577], [9.333, 6.546, 8.34], [8.208, 0.291, 12.172], [2.059, 8.61, 8.845], [9.737, 8.79, 11.35], [5.366, 3.629, 8.658], [9.389, 6.609, 9.97], [2.837, 3.448, 9.218], [5.099, 7.702, 9.572], [8.251, 4.642, 6.377], [4.003, 5.201, 10.708], [8.015, 7.107, 12.294], [6.735, 3.582, 12.687], [6.03, 10.327, 8.782], [4.247, 4.987, 6.614], [6.378, 0.207, 10.292], [10.263, 1.562, 8.865], [2.487, 8.465, 10.367], [8.074, 7.434, 7.785], [4.642, 2.486, 6.359], [9.298, 1.867, 6.093], [9.106, 3.44, 5.655], [0.262, 0.48, 12.526], [2.879, 0.58, 6.267], [6.652, 0.112, 11.873], [2.648, 5.632, 11.546], [4.71, 0.629, 8.241], [7.489, 8.835, 5.672], [2.947, 0.284, 12.989], [4.408, 0.924, 6.651], [2.085, 7.053, 11.005], [1.797, 0.518, 11.939], [7.22, 0.104, 7.728], [7.908, 3.49, 13.822], [5.75, 8.758, 8.545], [9.016, 5.047, 7.766], [2.831, 7.26, 6.711], [1.968, 1.914, 11.159], [1.787, 9.745, 10.976], [1.318, 0.357, 6.647], [1.547, 7.996, 7.437], [1.604, 3.206, 10.258], [4.398, 3.199, 13.838], [1.516, 4.504, 11.2], [7.268, 7.373, 6.352], [4.265, 6.544, 7.034], [6.257, 9.119, 12.419], [5.257, 3.793, 7.046], [1.049, 0.831, 8.184], [6.472, 7.463, 12.134], [5.643, 7.14, 6.392], [7.098, 10.354, 6.116], [4.739, 2.834, 11.094], [4.093, 8.565, 10.5], [0.276, 7.023, 7.72], [9.62, 10.395, 11.503], [5.534, 7.017, 13.364], [0.224, 2.986, 9.47], [8.124, 0.929, 5.454], [9.452, 7.189, 11.511], [3.05, 10.694, 19.707], [1.191, 2.683, 22.992], [1.191, 7.938, 22.99], [6.444, 3.836, 23.414], [1.273, 10.611, 17.829], [6.539, 4.286, 18.208], [9.945, 9.088, 23.415], [9.942, 10.523, 21.886], [1.218, 1.383, 19.35], [9.84, 11.072, 19.771], [2.936, 9.085, 23.416], [8.191, 7.939, 22.995], [8.19, 1.434, 21.406], [4.69, 1.434, 21.403], [2.941, 5.272, 21.893], [6.442, 9.087, 23.423], [9.942, 6.645, 23.364], [3.41, 4.343, 15.86], [6.759, 8.274, 15.58], [10.118, 7.963, 19.306], [6.528, 9.198, 17.538], [3.128, 9.52, 17.816], [7.998, 1.393, 19.289], [8.236, 5.535, 17.759], [8.194, 4.16, 21.599], [4.691, 6.685, 21.408], [1.194, 6.676, 21.411], [6.49, 8.088, 19.328], [1.193, 4.151, 21.601], [4.69, 7.936, 22.995], [6.438, 1.396, 23.36], [2.94, 10.521, 21.885], [9.718, 11.3, 15.411], [1.191, 9.4, 21.592], [2.944, 6.643, 23.365], [6.443, 5.276, 21.889], [9.843, 3.283, 16.033], [4.742, 1.561, 19.17], [4.706, 8.189, 17.548], [6.441, 10.524, 21.891], [9.945, 5.274, 21.892], [8.356, 7.026, 19.274], [7.146, 2.662, 15.084], [9.915, 5.442, 19.705], [3.107, 4.369, 17.931], [6.437, 10.711, 19.723], [2.939, 3.833, 23.421], [6.354, 2.768, 19.587], [4.692, 4.159, 21.604], [8.309, 5.028, 14.203], [7.667, 10.993, 17.404], [4.726, 6.992, 19.288], [2.753, 7.979, 19.094], [9.94, 1.393, 23.359], [4.692, 9.407, 21.606], [1.19, 1.426, 21.407], [6.52, 5.581, 19.777], [8.23, 2.974, 17.946], [8.19, 6.686, 21.411], [1.313, 5.391, 17.7], [7.881, 6.486, 15.899], [9.942, 3.835, 23.418], [6.439, 6.645, 23.363], [2.988, 2.657, 18.961], [8.192, 2.69, 22.988], [1.135, 6.732, 19.35], [8.19, 9.407, 21.604], [2.94, 1.391, 23.357], [4.69, 2.686, 22.989], [10.008, 4.384, 17.683], [2.93, 5.48, 19.771], [1.061, 4.071, 14.152], [9.873, 6.354, 15.658], [5.255, 3.643, 15.604], [10.214, 5.452, 14.058], [9.249, 2.751, 13.373], [5.473, 8.602, 14.33], [1.781, 1.423, 15.11], [8.39, 1.861, 16.281], [2.989, 5.621, 13.104], [4.746, 5.474, 18.031], [8.131, 7.966, 17.466], [4.718, 10.722, 17.684], [2.823, 4.317, 14.212], [2.242, 9.481, 15.849], [3.044, 10.619, 14.677], [10.85, 2.99, 18.73], [10.662, 2.4, 14.546], [0.756, 10.626, 16.081], [6.412, 5.01, 16.123], [4.654, 10.024, 14.949], [5.06, 2.988, 17.388]]}, "run_times": ["melt and quench of 2 cells with the learned potential PET-MAD, 64 runs (164 atoms): 2,758 to 4,999 s each on 4 vCPUs (AMD EPYC, Intel Xeon).", "r²SCAN relaxation, 128 runs (164 atoms): 114 to 558 s each on 16 vCPUs (AMD EPYC, Intel Xeon).", "HSE06 single point, 4 runs (164 atoms): 427 to 525 s each on 16 vCPUs (AMD EPYC)."]}